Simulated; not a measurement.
{"formula": "As2Te3", "space_group": "R-3m", "property": "thermal expansion", "method": {"name": "harmonic phonons by finite displacements in r²SCAN+rVV10", "program": "Our DFT code for the forces and phonopy 4.13 for the interpolation, with our own scripts for the force constants and sums", "known_error": "In our tests of r²SCAN, 11 of 136 crystals with a measured structure had an imaginary mode, and in 7 crystals whose lowest mode was at 20i to 73i cm⁻¹, VASP's lay within 9 cm⁻¹ of it."}, "notes": ["Wavevectors q are in the reciprocal axes of the conventional cell.", "The values leave out spin–orbit coupling.", "The remaining notes are on the crystal's structure and ground state.", "A real form can lie above another if it is made at high pressure or temperature. DFT can also misrank two forms, as r²SCAN puts rutile above anatase, and hcp Co above bcc."], "caution": "Some of these results are doubtful; see the notes after them.", "structure": {"cell": {"a": 4.048, "c": 29.965}, "sites": [["As", "6c", 0, 0, 0.3949], ["Te", "3a", 0, 0, 0], ["Te", "6c", 0, 0, 0.2188]], "relaxed_in": "r²SCAN+rVV10", "starting_structure": "a calculated one from the Materials Project"}, "values": {"mean_linear_expansion_at_300_K_1e-6_per_K": null}, "ground_state": {"method": "r²SCAN+rVV10", "program": "our DFT code", "energy_above_hull_meV_per_atom": 17, "magnetic_order": "none"}, "notes_on_the_results": {"notes": ["No expansion was calculated, since the quasi-harmonic approximation needs every phonon to be real.", "There are imaginary modes at 2 of the 4 wavevectors that were calculated. The lowest calculated mode is 20i cm⁻¹ at q = (0, 1/2, 1). It has 91% of its kinetic energy on As, and moves the atoms mostly along c. As moves furthest. So the crystal would probably distort at 0 K, unless zero-point motion prevents it. Heat can make such a structure stable, which harmonic phonons can't show.", "The remaining notes are on the crystal's structure and ground state.", "The crystal lies 17 meV per atom above another structure of this formula, a measured one (COD 9017478) in space group C2/m, whose strongest bonds, judged by their lengths, form chains.", "In r²SCAN+rVV10, a gap as narrow as this crystal's is often half the real one, or less."]}, "run_times": {"this_property": ["Our DFT code, r²SCAN+rVV10 single point (5 atoms, 400 k-points): 10 s on 4 vCPUs (AMD EPYC).", "Our DFT code, r²SCAN+rVV10 single point, 21 runs: from 8 s (5 atoms, 400 k-points) to 21 s (10 atoms, 200 k-points) on 16 vCPUs (AMD EPYC), summing to 5.4 min.", "Our DFT code, r²SCAN DFPT permittivity and Born charges with their ground state (5 atoms, 338 k-points, 800-point k-mesh for the density and further k-points of its own for the field's response): 65 s on 16 vCPUs (Intel Xeon).", "phonopy, phonon spectrum and thermal properties from given force constants (5 atoms): 1 s on 4 vCPUs (AMD EPYC).", "phonopy, phonon density of states from given force constants (5 atoms): 2 s on 4 vCPUs (AMD EPYC).", "Together these used 1.8 vCPU-hours."]}}